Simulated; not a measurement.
{"property": "binding energies and charge levels of a defect pair", "host": "β-Ga₂O₃", "formula": "Ga2O3", "space_group": "C2/m", "defect": "In on a site of Ga next to an interstitial Ga", "symbol": "In_Ga–Ga_i", "method": "The defects' values and the gaps are calculated by DFT, and not measured. The main ones are the hybrid HSE06's, with PBE0's and r²SCAN's beside them where those were obtained. The program is the DFT code, a plane-wave PAW code, at 420 eV, with one mean-value k-point in each supercell. In every functional the cell is held at r²SCAN's lattice, and the host's sites and the distances between them are r²SCAN's. At each charge r²SCAN relaxed many starts in the small cell (sites, bonds made or broken, spins and random moves), and the best of those in the main cell. HSE06 then relaxed the best few at the charges that might be stable, with further starts where a carrier might settle on one atom. PBE0, whose gap is wider, relaxed HSE06's lowest states again. Charged cells have Kumagai and Oba's correction (Phys. Rev. B 89, 195205), by our own code, with the static permittivity. Band edges are the perfect crystal's in the same functional, a hybrid's from a coarse mesh plus r²SCAN's change to a fine one, and they aren't shifted to the measured gap. As a check of the size, r²SCAN's lowest structures were relaxed again in the large cell. There is no spin–orbit coupling, dispersion term or vibrational energy. Each run's spin is collinear and fixed. Open shells with no net spin were tried only on dangling bonds in a covalent crystal, or where some moments had turned over by themselves. Holes on separate anions were mostly tried only with parallel spins, so their net spin is undecided.", "known_error": "Against 60 measured levels of pairs, most of them in Si and none a deep one in an oxide, this method's HSE06 missed by 0.09 eV on average and by at most 0.42, so close levels or spins may be in the wrong order, and 14 of the 60 came out metastable or at or beyond a band's edge. Against 18 measured binding energies HSE06 missed by 0.21 eV on average and by at most 0.74, nearly always binding too strongly. Other functionals' values weren't checked against measurements. Levels in wide-gap oxides and nitrides are probably less sure, since they move with the share of exact exchange. The large cell moved about 95% of r²SCAN's levels and bindings by 0.09 eV or less, though it tends to move a layered host's further. Searching 61 defects again, with three times the random moves, found a lower state in HSE06 for 5 of them, by 0.2 to 0.5 eV, and at 7 of 183 stable charges.", "definitions": "The two parts are nearest neighbours of their kinds of site, and an interstitial lies beside its partner or on an atom beside it. A binding energy is the separate parts' energy less the pair's, so it's positive where they attract. At a fixed charge the parts share it in the cheapest way that their counted states allow, which may leave a hole (h⁺) or an electron (e⁻) to the crystal. At a given Fermi level each has its own stable charge, and electrons come and go at that level. A neutral defect is the lowest of its neutral state and its charged ones with their carriers given to the crystal, at the band's edge or self-trapped. Each charge has the lowest sites, shape and spin that were found for it, so a level may join states on unlike sites. Levels are thermodynamic. Stable charges, structures and unlabelled values are HSE06's. A level at or just beyond an edge is of a localised state, and may lie inside the real gap, above all where HSE06's is too narrow. Another functional's values are for the same charges, from its own valence band, and may lie outside its own gap. They're left out where no such state was obtained in it, or its lowest isn't counted. A state isn't counted if a carrier has over 30% of its weight spread on the far half of the atoms, so shallow, hydrogen-like levels are missing, and such a donor or acceptor shows as charged across the gap. Nor is one in which the host breaks down at an extreme charge, by joining its anions with more holes than the parts bring or by further atoms leaving their sites, though most that have a milder charge's shape do count, as do most pairs with v_O at +2. Such states weren't searched in full. A state's energy is its cell's less the perfect cell's, with its electrons exchanged at the valence band's top and no reservoir for its atoms. Its nearest atoms are in Å from its middle. An atom's moment is the spin in its share of the cell, which can be a neighbour's dangling bond's. A small v is a vacancy.", "band_gap_eV": {"HSE06": 4.18, "PBE0": 4.9, "r2SCAN": 3.03}, "binding_energies": {"at_fixed_charge": [{"reaction": "In_Ga(0) + Ga_i(+3) → In_Ga–Ga_i(+3)", "binding_eV": {"HSE06": 0.17, "PBE0": 0.17, "r2SCAN": 0.2, "r2SCAN_in_the_large_cell": 0.15}}, {"reaction": "In_Ga(0) + Ga_i(+1) → In_Ga–Ga_i(+1)", "binding_eV": {"HSE06": 0.23, "PBE0": 0.23, "r2SCAN": 0.21, "r2SCAN_in_the_large_cell": 0.24}}], "by_fermi_level_in_HSE06": [{"fermi_level": "the host's own trapped hole's", "reaction": "In_Ga(0) + Ga_i(+3) → In_Ga–Ga_i(+3)", "binding_eV": {"HSE06": 0.17}}, {"fermi_level": "mid-gap", "reaction": "In_Ga(0) + Ga_i(+3) → In_Ga–Ga_i(+3)", "binding_eV": {"HSE06": 0.17}}, {"fermi_level": "the conduction band's bottom", "reaction": "In_Ga(0) + Ga_i(+1) → In_Ga–Ga_i(+1)", "binding_eV": {"HSE06": 0.23}}], "between_neutral_defects_in_HSE06": {"binding_eV": {"HSE06": 0.23}, "with_their_carriers_in_the_crystal": ["In_Ga–Ga_i(+1)", "Ga_i(+1)"]}}, "stable_charges_in_HSE06": [3, 1], "charge_transition_levels": [{"transition": "(+3/+1)", "above_valence_band_eV": {"HSE06": 3.54, "PBE0": 3.93, "r2SCAN": 2.64, "r2SCAN_in_the_large_cell": 2.61}, "below_conduction_band_in_HSE06_eV": 0.65}], "levels_of_metastable_charges_between": [{"transition": "(+3/+2)", "above_valence_band_eV": {"HSE06": 3.64, "r2SCAN": 2.7}, "below_conduction_band_in_HSE06_eV": 0.54}, {"transition": "(+2/+1)", "above_valence_band_eV": {"HSE06": 3.43, "r2SCAN": 2.58}, "below_conduction_band_in_HSE06_eV": 0.75}], "parts_alone": {"In_Ga": {"stable_charges_in_HSE06": [0], "charge_transition_levels": []}, "Ga_i": {"stable_charges_in_HSE06": [3, 1], "charge_transition_levels": [{"transition": "(+3/+1)", "above_valence_band_eV": {"HSE06": 3.57, "PBE0": 3.96, "r2SCAN": 2.64, "r2SCAN_in_the_large_cell": 2.65}, "below_conduction_band_in_HSE06_eV": 0.62}], "levels_of_metastable_charges_between": [{"transition": "(+3/+2)", "above_valence_band_eV": {"HSE06": 3.62, "PBE0": 4.02, "r2SCAN": 2.65, "r2SCAN_in_the_large_cell": 2.66}, "below_conduction_band_in_HSE06_eV": 0.56}, {"transition": "(+2/+1)", "above_valence_band_eV": {"HSE06": 3.51, "PBE0": 3.9, "r2SCAN": 2.63, "r2SCAN_in_the_large_cell": 2.64}, "below_conduction_band_in_HSE06_eV": 0.67}]}}, "states": [{"method": "HSE06", "charge": 3, "stable_for_fermi_levels_eV": [0.0, 3.54], "net_spin_μB": 0, "structure": "One Ga lies between the sites, with 6 O at 1.83 to 2.28 Å and 1 Ga at 2.54 Å. One In lies on a 6-fold site of Ga, with 6 O at 2.07 to 2.22 Å. One Ga lies between the sites, with 4 O at 1.75 to 1.89 Å. A 4-fold site of Ga is empty, 1.41 Å from the Ga, 4.50 Å from the In and 1.63 Å from the Ga.", "energy_eV": {"HSE06": -5606.971}, "of_which_Kumagai_Oba_correction_eV": 1.867, "nearest_atoms": ["Ga 1.75 -0.74 0.89", "In -2.25 2.30 0.28", "Ga -0.52 -0.81 -0.86", "O -0.14 -0.77 0.96", "O 0.63 -0.75 -2.17", "O 2.14 0.77 -0.06", "O 2.12 -2.27 -0.05", "O -1.85 0.52 -0.93", "O -1.86 -2.14 -0.87", "O 3.62 -0.75 1.68", "O -1.80 3.93 -0.92", "O -4.28 2.27 -0.12", "O -0.23 2.18 1.02", "O -2.36 3.88 1.76", "O -2.41 0.64 1.75", "O 1.51 0.63 2.66", "O 1.51 -2.16 2.66", "Ga 2.63 -0.77 3.28", "Ga -2.72 -0.81 0.56"], "next_state_found": {"method": "HSE06", "higher_by_eV": {"HSE06": 0.04}, "net_spin_μB": 0, "structure": "One Ga lies between the sites, with 6 O at 1.82 to 2.35 Å and 1 Ga at 2.59 Å. One Ga lies between the sites, with 4 O at 1.77 to 2.07 Å. One In lies on a 6-fold site of Ga, with 6 O at 2.07 to 2.22 Å. One Ga lies between the sites, with 4 O at 1.80 to 1.87 Å. A 4-fold site of Ga is empty, 1.34 Å from the Ga, 4.32 Å from the Ga and 4.49 Å from the In. A 6-fold site of Ga is empty, 3.97 Å from the Ga, 1.15 Å from the Ga and 3.04 Å from the In. The two empty sites are 3.28 Å apart."}}, {"method": "HSE06", "charge": 2, "stable_for_fermi_levels_eV": null, "net_spin_μB": 1, "structure": "One Ga lies between the sites, with 4 O at 1.82 to 2.11 Å and 1 Ga at 2.48 Å. One In lies on a 6-fold site of Ga, with 6 O at 2.07 to 2.21 Å. One Ga lies between the sites, with 4 O at 1.85 to 1.98 Å and 1 Ga at 2.48 Å. A 6-fold site of Ga is empty, 1.09 Å from the Ga, 4.91 Å from the In and 1.39 Å from the Ga. Its largest moments, in μB, are 0.28 on Ga and 0.18 on Ga.", "energy_eV": {"HSE06": -5603.331}, "of_which_Kumagai_Oba_correction_eV": 0.945}, {"method": "HSE06", "charge": 1, "stable_for_fermi_levels_eV": [3.54, 4.18], "net_spin_μB": 0, "structure": "One Ga lies between the sites, with 3 O at 1.87 to 1.93 Å and 1 Ga at 2.25 Å. One In lies on a 6-fold site of Ga, with 6 O at 2.08 to 2.22 Å. One Ga lies between the sites, with 4 O at 1.86 to 2.09 Å and 1 Ga at 2.25 Å. A 6-fold site of Ga is empty, 1.09 Å from the Ga, 3.00 Å from the In and 1.16 Å from the Ga.", "energy_eV": {"HSE06": -5599.897}, "of_which_Kumagai_Oba_correction_eV": 0.339, "nearest_atoms": ["Ga 0.83 0.76 -0.74", "In 0.00 -2.25 -0.02", "Ga -0.87 0.74 0.74", "O -2.33 0.74 -0.41", "O 0.72 -0.93 -1.52", "O 0.59 2.52 -1.38", "O 2.17 0.77 0.65", "O -0.17 -0.87 1.68", "O -0.19 2.42 1.55", "O -2.05 -2.24 -0.38", "O -2.26 0.76 2.30", "O 0.41 -3.94 -1.20", "O 2.02 -2.26 0.76", "O -0.11 -3.90 1.47", "O 2.79 0.78 -2.27"], "next_state_found": {"method": "HSE06", "higher_by_eV": {"HSE06": 0.43}, "net_spin_μB": 0, "structure": "One In lies on a 6-fold site of Ga, with 6 O at 2.06 to 2.24 Å. One Ga lies between the sites, with 3 O at 1.85 to 1.95 Å and 2 Ga at 2.29 to 2.55 Å. Those two atoms are 2.98 Å apart. Of the host's other atoms, these have drawn apart: Ga–O from 1.83 to 2.69 Å."}}, {"method": "HSE06", "charge": 0, "stable_for_fermi_levels_eV": null, "net_spin_μB": 1, "structure": "One Ga lies between the sites, with 3 O at 1.84 to 2.32 Å and 1 Ga at 2.33 Å. One In lies on a 6-fold site of Ga, with 6 O at 2.05 to 2.21 Å. Those two atoms are 2.70 Å apart. Of the host's other atoms, these have drawn apart: Ga–O from 1.83 to 2.51 Å. Its largest moments, in μB, are 0.31 on Ga and 0.14 on Ga.", "energy_eV": {"HSE06": -5594.688}, "of_which_Kumagai_Oba_correction_eV": 0}, {"method": "HSE06", "charge": -1, "stable_for_fermi_levels_eV": null, "net_spin_μB": 0, "structure": "One Ga lies between the sites, with 3 O at 1.86 to 2.37 Å and 3 Ga at 2.29 to 2.49 Å. One In lies on a 6-fold site of Ga, with 6 O at 2.07 to 2.20 Å. Those two atoms are 2.71 Å apart. Of the host's other atoms, these have drawn apart: Ga–O from 1.83 to 2.53 Å.", "energy_eV": {"HSE06": -5590.596}, "of_which_Kumagai_Oba_correction_eV": -0.053}], "search": {"charges_tried": [-1, 0, 1, 2, 3], "r2SCAN_relaxations_in_the_small_cell": 380, "r2SCAN_relaxations_in_the_main_cell": 40, "HSE06_relaxations": 15}, "host_crystal": {"lattice": "relaxed in r²SCAN", "primitive_cell_Å": ["0.0000 3.0389 0.0000", "-1.3883 0.0000 5.6397", "6.1273 -1.5195 0.0024"], "atoms_Å": ["Ga 0.7000 0.0000 1.6630", "Ga 4.0390 1.5195 3.9792", "Ga 3.9246 0.0000 1.0480", "Ga 0.8144 1.5195 4.5941", "O 1.1667 0.0000 3.4363", "O 3.5723 1.5195 2.2059", "O 2.0360 0.0000 0.3591", "O 2.7030 1.5195 5.2830", "O 5.0319 0.0000 4.2674", "O -0.2929 1.5195 1.3748"], "static_permittivity_in_r2SCAN_xx_yy_zz": [10.2, 10.4, 12.2], "supercells": {"small": {"atoms": 80, "nearest_image_Å": 9.5}, "main": {"atoms": 170, "nearest_image_Å": 12.6, "matrix": [[-2, -2, -1], [-4, 1, 0], [1, -1, -2]], "k_point": [0.23, -0.188, -0.083]}, "large": {"atoms": 340, "nearest_image_Å": 16.3}}}, "notes_on_the_results": {"notes_with_values_in_HSE06_unless_they_name_another_method": ["In HSE06 the host traps a hole by itself, 0.24 eV from the band's edge, so a further one that a defect holds no more than 0.05 eV deeper isn't counted."]}, "run_times": ["search of many r²SCAN relaxations, four at a time, in the small cell, 9 runs (80 to 81 atoms): 779 to 1,981 s each on 16 vCPUs (AMD EPYC, Intel Xeon).", "r²SCAN relaxation, in the main cell, 41 runs: 52 to 376 s each on 8 vCPUs (AMD EPYC, Intel Xeon).", "HSE06 band edges, in the primitive cell (10 atoms): 16 s on 32 vCPUs (AMD EPYC).", "r²SCAN band edges, in the primitive cell, 2 runs (10 atoms): 4 to 44 s each on 32 vCPUs (AMD EPYC).", "HSE06 relaxation, in the main cell, 16 runs: 7 to 18 s each on one H100.", "r²SCAN relaxation, in the large cell: 58 s on 32 vCPUs (AMD EPYC).", "r²SCAN relaxation, in the large cell, 2 runs: 7 s each on one H100.", "PBE0 relaxation, in the main cell, 3 runs: 6 to 7 s each on one H100.", "PBE0 band edges, in the primitive cell (10 atoms): 13 s on 32 vCPUs (AMD EPYC)."]}